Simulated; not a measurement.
{"formula": "Na2RhF5", "space_group": "Cmcm", "property": "relaxed structure and formation energy", "method": {"name": "r²SCAN", "program": "dft", "known_error": "On oxides and halides in our tests, it missed measured formation enthalpies by 0.07 eV per atom and volumes by 1% on average. Its competing phases and elements may have used any of our builds. Put on one zero, their energies agreed within 0.13 meV per atom in nine of ten, but about one magnetic run in fifty ended in another state."}, "notes": ["A learned potential took the relaxation's first steps, and DFT finished it. No distortion of lower symmetry was looked for, except any that an order of spins or orbitals brings, so the crystal may be unstable against one.", "The hull is built from a list of measured and predicted phases of these elements, in the same method. Most of those were relaxed by a learned potential and then loosely by DFT, which in a few left the potential's cell as it was.", "In our tests the cohesive energies of 22 transition metals missed by 0.4 eV per atom on average, and a compound carries its elements' errors in proportion.", "A label such as F1 counts that element's sites, in the structure's order.", "The formation energy is relative to bcc Na, fcc Rh and F₂ molecules.", "Our list of phases has no other structure of this formula, so none was compared."], "caution": "Some of these results are doubtful; see the notes after them.", "values": {"formation_energy_eV_per_atom": -2.395, "energy_above_hull_meV_per_atom": 59, "cohesive_energy_eV_per_atom": 3.89, "band_gap_eV": 1.05, "gap_is_direct": false, "least_direct_gap_eV": 1.11, "density_g_per_cm3": 3.35, "volume_Å3_per_atom": 15.13, "magnetic_order": "none", "dimensions_of_bonding": 3, "is_polar": false, "nearest_neighbours_Å": {"Rh–F": 1.95, "Na–F": 2.2}, "neighbours": {"Na": "6 F (5 at 2.20 to 2.46 and 1 at 2.76 Å)", "Rh": "6 F (2 at 1.95, 2 at 2.00 and 2 at 2.01 Å) [RhF₆ octahedron, angles 85 to 97°]", "F1": "2 Rh at 2.01 Å (164° apart) and 2 Na at 2.76 Å", "F2": "1 Rh at 1.95 Å and 2 Na at 2.20 and 2.24 Å", "F3": "1 Rh at 2.00 Å and 3 Na (2 at 2.23 and 1 at 2.46 Å)"}, "shortest_distances_of_other_pairs_Å": {"Na–Rh": 3.37, "Na–Na": 3.47, "Rh–Rh": 3.99}, "lowest_mixture_of_other_formulas": [{"formula": "Na3RhF6", "space_group": "P2_1/c", "share_of_atoms": 0.625, "formation_energy_eV_per_atom": -2.582, "structure_is_by_analogy": true}, {"formula": "NaRhF4", "space_group": "P2_1/c", "share_of_atoms": 0.375, "formation_energy_eV_per_atom": -2.243, "structure_is_by_analogy": true}], "energy_above_that_mixture_meV_per_atom": 59}, "structure": {"cell": {"a": 3.987, "b": 11.376, "c": 10.675}, "sites": [["Na", "8f", 0, 0.1412, 0.0647], ["Rh", "4c", 0, 0.835, 0.25], ["F", "4c", 0, 0.3107, 0.25], ["F", "8f", 0, 0.0457, 0.6187], ["F", "8f", 0, 0.2821, 0.61]], "relaxed_in": "r²SCAN", "before_relaxation": {"source": "a calculated one from the Alexandria database", "space_group": "Cmcm", "cell": {"a": 4.035, "b": 11.561, "c": 10.89}, "sites": [["Na", "8f", 0, 0.14, 0.0655], ["Rh", "4c", 0, 0.8342, 0.25], ["F", "4c", 0, 0.3045, 0.25], ["F", "8f", 0, 0.0467, 0.6188], ["F", "8f", 0, 0.283, 0.6105]]}}, "notes_on_the_results": {"notes": ["Through its 6 F, Na shares edges with 3 Na and 3 Rh, and corners with 3 Na (Na–F–Na 91 to 127°) and 1 Rh. Through its 6 F, Rh shares edges with 6 Na, and corners with 2 Na and 2 Rh (Rh–F–Rh 164°).", "The relaxed crystal is itself among the listed phases, one from Alexandria.", "No moments survive from a start with parallel spins.", "The band gap is indirect, from the zone-boundary point k = (0.5, 0.5, 0) to the zone-boundary point k = (0, 1, 0). The least direct gap lies at the zone-boundary point k = (0, 1, 0). Here k is in the reciprocal axes of the conventional cell.", "In our tests on compounds of Rh, Ir, Pd, Pt or Au with oxygen or a halogen, so narrow a gap in r²SCAN was typically 45 to 65% narrower than HSE06's, which may itself be too wide."]}, "run_times": {"relaxation_and_ground_state": ["The learned potential PET-MAD, first guess at the structure, which DFT may not use (16 atoms): 14 s on 4 vCPUs (AMD EPYC).", "r²SCAN single point, 2 runs (16 atoms): 21 s (48 k-points, spin-polarised) and 22 s (180 k-points) on 4 vCPUs (Intel Xeon).", "r²SCAN relaxation (16 atoms, 48 k-points, 5 steps): 20 s on 4 vCPUs (Intel Xeon).", "r²SCAN single point with band energies (16 atoms, 48 k-points, bands at 67 k-points): 9 s on 16 vCPUs (Intel Xeon).", "r²SCAN single point with band energies, 2 runs (16 atoms, 48 k-points): 12 s (bands at 15 k-points) and 17 s (bands at 30 k-points) on 4 vCPUs (Intel Xeon).", "Together these used 9.5 vCPU-minutes."]}}